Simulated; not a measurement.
{"formula": "C3H2AgN3O3", "space_group": "P2_1/c", "property": "electric field gradients and quadrupole couplings", "method": {"name": "r²SCAN+rVV10", "program": "dft", "known_error": "In our tests on 74 crystals, 83 quadrupole couplings of various elements lay typically 10% from the measured ones, and within 25% four times in five, though small ones can be far off."}, "notes": ["The gradients are for atoms at rest. Vzz is the tensor's principal value of largest size. A coupling is the size of eQVzz/h, for the isotope's tabulated quadrupole moment Q (Stone, IAEA, INDC(NDS)-0833, 2021). A site's number counts its element's sites in the structure's order.", "Our tests had no ²H, and no ¹⁴N in a molecule. Where water or a CH₃, NH₃ or NH₄ group turns, a measured coupling is an average, and can be far smaller.", "The remaining notes are on the crystal's structure and ground state.", "r²SCAN+rVV10 puts Cu's and Ag's filled d levels too high, so such a compound's gap is typically 0.6 to 1.1 eV too narrow, and can close."], "caution": "Some of these results are doubtful; see the notes after them.", "structure": {"cell": {"a": 3.418, "b": 15.458, "c": 9.511, "beta": 97.01}, "sites": [["Ag", "4e", 0.2441, 0.0751, 0.1745], ["C", "4e", 0.2506, 0.0852, 0.6535], ["C", "4e", 0.4171, 0.1478, 0.7591], ["C", "4e", 0.3995, 0.6175, 0.6115], ["O", "4e", 0.2107, 0.231, 0.134], ["O", "4e", 0.2899, 0.0052, 0.6817], ["O", "4e", 0.4272, 0.7158, 0.1634], ["N", "4e", 0.0578, 0.1118, 0.5323], ["N", "4e", 0.2655, 0.5887, 0.5031], ["N", "4e", 0.4013, 0.2366, 0.7425], ["H", "4e", 0.0283, 0.1759, 0.5126], ["H", "4e", 0.0652, 0.568, 0.0406]], "relaxed_in": "r²SCAN+rVV10", "starting_structure": "a measured one from the Crystallography Open Database"}, "values": {"sites": {"Ag": {"Vzz_1e21_V_per_m2": -8.4, "asymmetry": 0.78}, "C1": {"Vzz_1e21_V_per_m2": 2.97, "asymmetry": 0.26}, "C2": {"Vzz_1e21_V_per_m2": -3.58, "asymmetry": 0.8}, "C3": {"Vzz_1e21_V_per_m2": -3.5, "asymmetry": 0.05}, "O1": {"Vzz_1e21_V_per_m2": 20.7, "asymmetry": 0.72, "isotope": "17O", "quadrupole_coupling_size_MHz": 12.8, "highest_NQR_line_MHz": 3.56}, "O2": {"Vzz_1e21_V_per_m2": 12.2, "asymmetry": 1.0, "isotope": "17O", "quadrupole_coupling_size_MHz": 7.57, "highest_NQR_line_MHz": 2.0}, "O3": {"Vzz_1e21_V_per_m2": 20.8, "asymmetry": 0.82, "isotope": "17O", "quadrupole_coupling_size_MHz": 12.9, "highest_NQR_line_MHz": 3.51}, "N1": {"Vzz_1e21_V_per_m2": -5.64, "asymmetry": 0.51, "Vzz_axis": "at 89° to the line to its nearest atom, an H", "isotope": "14N", "quadrupole_coupling_size_MHz": 2.79, "highest_NQR_line_MHz": 2.44}, "N2": {"Vzz_1e21_V_per_m2": -5.46, "asymmetry": 0.73, "Vzz_axis": "towards a neighbouring C", "isotope": "14N", "quadrupole_coupling_size_MHz": 2.7, "highest_NQR_line_MHz": 2.51}, "N3": {"Vzz_1e21_V_per_m2": 1.95, "asymmetry": 0.49, "Vzz_axis": "at 31° to its shortest bond (to O)", "isotope": "14N", "quadrupole_coupling_size_MHz": 0.965, "highest_NQR_line_MHz": 0.843}, "H1": {"Vzz_1e21_V_per_m2": 3.41, "asymmetry": 0.14, "isotope": "2H", "quadrupole_coupling_size_MHz": 0.236, "highest_NQR_line_MHz": 0.185}, "H2": {"Vzz_1e21_V_per_m2": 2.99, "asymmetry": 0.18, "isotope": "2H", "quadrupole_coupling_size_MHz": 0.207, "highest_NQR_line_MHz": 0.164}}}, "ground_state": {"method": "r²SCAN+rVV10", "program": "dft", "energy_above_hull_meV_per_atom": 456, "magnetic_order": "none"}, "notes_on_the_results": {"notes": ["By Löwdin's projections, N1's p orbital along the axis of Vzz holds 1.60 electrons, and the two across it 1.30 each on average; N2's p orbital along the axis of Vzz holds 1.46 electrons, and the two across it 1.19 each on average; N3's p orbital along the axis of Vzz holds 0.97 electrons, and the two across it 1.16 each on average. These counts move charge from anions to cations, so they compare only between sites with like neighbours, and to about 0.03 electron. In our tests such counts followed large changes of a gradient, but not always those of about 10%.", "Where the asymmetry is near 1, Vzz's sign and axis say little."]}, "run_times": {"this_property": ["r²SCAN+rVV10 single point with electric field gradients (48 atoms, 88 k-points): 23 s on 16 vCPUs (AMD EPYC).", "r²SCAN+rVV10 single point (48 atoms, 88 k-points): 44 s on 16 vCPUs (AMD EPYC).", "Together these used 18 vCPU-minutes."]}}